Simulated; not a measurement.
{"formula": "CuAu2Ga2", "space_group": "Cmc2_1", "property": "electric field gradients and quadrupole couplings", "method": {"name": "r²SCAN", "program": "dft", "known_error": "These runs use's own PAW data, which differ from the ground state's."}, "notes": ["The gradients are for atoms at rest. Vzz is the tensor's principal value of largest size. A coupling is the size of eQVzz/h, for the isotope's tabulated quadrupole moment Q (Stone, IAEA, INDC(NDS)-0833, 2021). A site's number counts its element's sites in the structure's order.", "Spin–orbit coupling is left out, which can move the gradients at and beside Au. In our tests it moved some heavy elements' by next to nothing, and Bi's in Bi₂Se₃ by over half."], "caution": "Some of these results are doubtful; see the notes after them.", "values": {"sites": {"Cu": {"Vzz_1e21_V_per_m2": -1.56, "asymmetry": 0.45, "isotope": "63Cu", "quadrupole_coupling_size_MHz": 8.29, "highest_NQR_line_MHz": 4.28}, "Au1": {"Vzz_1e21_V_per_m2": 11.6, "asymmetry": 0.67, "Vzz_axis": "at 75° to its shortest bond (to Ga)", "isotope": "197Au", "quadrupole_coupling_size_MHz": 153, "highest_NQR_line_MHz": 82.3}, "Au2": {"Vzz_1e21_V_per_m2": 11.5, "asymmetry": 0.34, "Vzz_axis": "at 63° to its shortest bond (to Ga)", "isotope": "197Au", "quadrupole_coupling_size_MHz": 153, "highest_NQR_line_MHz": 77.7}, "Ga1": {"Vzz_1e21_V_per_m2": 6.9, "asymmetry": 0.15, "isotope": "69Ga", "quadrupole_coupling_size_MHz": 28.5, "highest_NQR_line_MHz": 14.3}, "Ga2": {"Vzz_1e21_V_per_m2": -5.82, "asymmetry": 0.94, "isotope": "69Ga", "quadrupole_coupling_size_MHz": 24.1, "highest_NQR_line_MHz": 13.7}}}, "structure": {"cell": {"a": 4.228, "b": 13.877, "c": 5.473}, "sites": [["Cu", "4a", 0, 0.0395, 0], ["Au", "4a", 0, 0.1488, 0.4305], ["Au", "4a", 0, 0.3621, 0.3226], ["Ga", "4a", 0, 0.2283, 0.9806], ["Ga", "4a", 0, 0.449, 0.7883]], "relaxed_in": "r²SCAN", "starting_structure": "a calculated one from the Alexandria database"}, "ground_state": {"method": "r²SCAN", "program": "dft", "energy_above_hull_meV_per_atom": 49, "magnetic_order": "none"}, "notes_on_the_results": {"notes": ["By Löwdin's projections in the DFT code, Au1's d orbitals hold 9.61 electrons, and dxy + dx²−y² − (dxz + dyz)/2 − dz² is −0.05, with z along the axis of Vzz; Au2's d orbitals hold 9.60 electrons, and dxy + dx²−y² − (dxz + dyz)/2 − dz² is −0.03, with z along the axis of Vzz. These counts move charge from anions to cations, so they compare only between sites with like neighbours, and to about 0.03 electron. A positive imbalance makes Vzz more positive, but uneven p orbitals, which aren't counted, often outweigh it.", "The gradient at Au1 and Au2 is less sure than the known error says. Those of linear gold(I) were 11 to 38% too small, and those of square-planar gold(III) up to 1.9 mm/s off, most of all where the measured one is near zero.", "At Cu, Ga1 and Ga2, a coarser mesh of k-points may change the gradient by up to a quarter, or by 0.04 × 10²¹ V/m² where it is small.", "Where the asymmetry is near 1, Vzz's sign and axis say little."]}, "run_times": {"this_property": ["r²SCAN single point with electric field gradients (10 atoms, 2,700 k-points): 46 s on 16 vCPUs (Intel Xeon).", "r²SCAN single point with electric field gradients on a coarser k-mesh as a check (10 atoms, 1,200 k-points): 53 s on 4 vCPUs (Intel Xeon).", "r²SCAN single point (10 atoms, 576 k-points): 78 s on 4 vCPUs (AMD EPYC).", "Together these used 21 vCPU-minutes."]}}